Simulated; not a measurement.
{"formula": "Fe2O(CO3)2", "space_group": "C2/c", "property": "magnetocrystalline anisotropy and orbital moments", "method": {"name": "r²SCAN with spin–orbit coupling, in the projected form, by second variation, without the spins' canting", "program": "dft", "known_error": "On insulators with first-row d³ or high-spin d⁵ ions in our tests, it missed the measured anisotropy by up to 0.35 meV per magnetic atom. On eight of those in the DFT code, second variation missed by up to 0.13 meV, which was half of that crystal's measured value, and gave the wrong sign for one with a tiny anisotropy. r²SCAN has no unique form for spins that can tilt. On 60 random magnets with small cells, in the DFT code but with older PAW data and coarser k-meshes, the spin–orbit part in its multicollinear form, which we trust less, differed from the projected form's by a median of 21%, and had the other sign for 6."}, "notes": ["These values belong to the calculated collinear order, which may well not be the real one, and another order would have others.", "The anisotropy is for 0 K, and includes the dipolar energy. We haven't tested the orbital moments against measurements.", "An element's sites are numbered as they come in the structure.", "The remaining notes are on the crystal's structure and ground state.", "In our tests on oxides, the gap in r²SCAN with a U missed measured ones by 0.5 eV on average, and was about as often too wide as too narrow.", "r²SCAN+U+rVV10 can choose the wrong magnetic order, or give one to a crystal that really has none."], "caution": "Some of these results are doubtful; see the notes after them.", "structure": {"cell": {"a": 4.855, "b": 8.63, "c": 12.903, "beta": 92.27}, "sites": [["Fe", "8f", 0.05, 0.0862, 0.3822], ["C", "8f", 0.0665, 0.2386, 0.9052], ["O", "4e", 0, 0.0318, 0.25], ["O", "8f", 0.0592, 0.3649, 0.6122], ["O", "8f", 0.0603, 0.1174, 0.5592], ["O", "8f", 0.1758, 0.2731, 0.1093]], "relaxed_in": "r²SCAN+U+rVV10 (U = 2.5 eV on Fe)", "starting_structure": "a calculated one from the Alexandria database"}, "values": {"anisotropy_constant_MJ_per_m3": 0.012, "anisotropy_energy_meV_per_magnetic_atom": 0.0052, "easy_axis": "b", "hard_axis": "[0.28 0 1]", "direction_is_clear_of_the_known_error": false, "orbital_moments_μB": {"spins along b": {"Fe": 0.017}, "spins along [1 0 −0.02]": {"Fe": 0.017}}}, "ground_state": {"method": "r²SCAN+U+rVV10", "program": "dft", "energy_above_hull_meV_per_atom": 85, "magnetic_order": "antiferromagnetic"}, "notes_on_the_results": {"notes": ["In the calculated order, spins are opposed in all of the Fe–Fe pairs at 3.43 Å and in all at 4.53 Å. The real crystal's pattern can be another.", "Spin–orbit coupling is added to the collinear state by second variation. In r²SCAN the spin moments within atomic spheres are Fe ±3.56, O4 ±0.08, O3 ±0.06, O2 ±0.08 μB. This calculation leaves out the U, so its moments and gap differ from the ground state's. Without spin–orbit coupling, and on a rough k-mesh, the gap is about 2.2 eV.", "The easiest direction comes out as b. Spins along [1 0 −0.02] cost 0.0052 meV per magnetic atom more, and along [0.28 0 1], the hardest, 0.1661. The barrier between the first two is K = 0.0124 MJ/m³. K is less than semilocal functionals usually miss by in an insulator, so which direction is easier isn't settled.", "In meV per magnetic atom, the energy along [1 0 −0.02] less that along b is made of +0.0110 from spin–orbit coupling in second variation and −0.0058 from the dipolar fields between the atoms (without a sample's shape). Half the change in each element's spin–orbit energy is Fe +0.0090, C +0.0000, O +0.0032. That splits what two elements cause together equally between them, and would add up to the first part if second order were exact.", "Orbital moments are means over a site's atoms, projected on orthogonalised (Löwdin) atomic orbitals, in second variation, and positive where parallel to the atom's spin.", "The dipolar part is summed over the spin density of the run without spin–orbit coupling. It leaves out each atom's field on itself, taking an atom to be all the points that lie nearest to it. With touching spheres as the atoms, it would be −0.0100 meV per magnetic atom, in place of −0.0058.", "In its projected form, r²SCAN sees the spin density only along the direction that is being tested, so a tilt of the spins away from that direction has no exchange field. Symmetry lets the spins cant when they lie along some of these directions. The projected form leaves out the energy of that canting, which can exceed the whole anisotropy, and reverse its sign. Second variation in the multicollinear form, which includes canting but can also give an ion a false anisotropy, above all one of spin ½, would make the whole energy along [1 0 −0.02] less that along b +0.0198 meV per magnetic atom, in place of +0.0052.", "The finest k-mesh has 400 points, with a smearing of 0.05 eV. The directions are compared by their free energies at that smearing. The PAW data and the cutoff, of 594 eV, are the defaults of the DFT code.", "The remaining notes are on the crystal's structure and ground state.", "The crystal's relaxation began in space group P-1 with 22 atoms in the primitive cell, and ended within 0.03 Å of the higher symmetry of space group C2/c.", "The crystal's strongest bonds, judged by their lengths, formed layers before its relaxation, and now form a three-dimensional network.", "A non-collinear magnetic order, of which none was calculated, is likely to be lower."]}, "run_times": {"this_property": ["r²SCAN single point (22 atoms, 50 k-points, spin-polarised): 27 s on 8 vCPUs (Intel Xeon).", "NumPy and SciPy, dipolar sum over the spin density: 9 s on 8 vCPUs (Intel Xeon).", "r²SCAN single point with force-theorem magnetic anisotropy, continued from the converged state, 3 runs (22 atoms, 50 k-points, spin-polarised): from 65 s to 7.1 min (400-point k-mesh for the non-self-consistent bands) on 8 vCPUs (Intel Xeon), summing to 14 min.", "Together these used 1.9 vCPU-hours."]}}